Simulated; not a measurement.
{"formula": "ScVP", "space_group": "P4/nmm", "property": "plasma frequency and Fermi velocity", "method": {"name": "r²SCAN", "program": "The DFT code and BoltzTraP2 26.3.1", "known_error": "In our tests on 28 metals, its plasma frequencies missed the measured ones by 13% in the median and were mostly too high, most of all in the magnets Fe and FeSn, at 1.7 and 2.6 times the measured."}, "notes": ["BoltzTraP2 interpolated the bands from 500 irreducible k-points. The sums over the Fermi surface are at 300 K, without spin–orbit coupling. The plasma frequency is Drude's, unscreened. All electrons are taken to have one mean free path λ, which isn't calculated. Correlations that make electrons heavier are left out."], "caution": "The crystal's structure or ground state is in some doubt; see the notes after the results.", "structure": {"origin_choice": 2, "cell": {"a": 3.618, "c": 6.997}, "sites": [["Sc", "2c", 0.25, 0.25, 0.3585], ["V", "2a", 0.75, 0.25, 0], ["P", "2c", 0.25, 0.25, 0.7558]], "relaxed_in": "r²SCAN", "starting_structure": "a calculated one from the Alexandria database"}, "values": {"plasma_frequency_eV": 3.6, "rms_fermi_velocity_1e5_m_per_s": 3.93, "resistivity_times_mean_free_path_1e-16_ohm_m2": 15.3, "lowest_plasma_frequency_eV": 2.77, "highest_plasma_frequency_eV": 3.95, "resistivity_times_mean_free_path_along_best_axis_1e-16_ohm_m2": 12.6, "resistivity_times_mean_free_path_along_worst_axis_1e-16_ohm_m2": 26.8}, "ground_state": {"method": "r²SCAN", "program": "dft", "energy_above_hull_meV_per_atom": 0, "magnetic_order": "none"}, "notes_on_the_results": {"notes": ["The plasma frequency is 3.95 eV in the ab plane and 2.77 along c, with a root mean square of 3.60. On their own k-mesh, these sums have 0.49 states per eV and atom at the Fermi level.", "The resistivity times λ is 12.6 × 10⁻¹⁶ Ω m² in the ab plane and 26.8 along c, with a harmonic mean of 15.3.", "The remaining notes are on the crystal's structure and ground state.", "Learned potentials relaxed some other structures of this formula and put them higher, and DFT didn't calculate them, so one may still be lower."]}, "run_times": {"this_property": ["r²SCAN single point with band energies, 4 runs (6 atoms, 486 k-points): from 10 s (bands at 90 k-points) to 19 s (bands at 320 k-points) on 4 vCPUs (AMD EPYC), summing to 63 s.", "r²SCAN single point with band energies (6 atoms, 486 k-points, bands at 500 k-points): 7 s on 16 vCPUs (AMD EPYC).", "BoltzTraP2, band interpolation and Boltzmann transport, 3 runs (6 atoms, 5 bands): from 4 s (216 irreducible k-points) to 6 s (500 irreducible k-points) on 4 vCPUs (AMD EPYC), summing to 15 s.", "Together these used 7.1 vCPU-minutes."]}}